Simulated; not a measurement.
{"formula": "Au10In3", "space_group": "P6_3/m", "property": "electric field gradients and quadrupole couplings", "method": {"name": "r²SCAN", "program": "dft", "known_error": "These runs use's own PAW data, which differ from the ground state's."}, "notes": ["The gradients are for atoms at rest. Vzz is the tensor's principal value of largest size. A coupling is the size of eQVzz/h, for the isotope's tabulated quadrupole moment Q (Stone, IAEA, INDC(NDS)-0833, 2021). A site's number counts its element's sites in the structure's order.", "Spin–orbit coupling is left out, which can move the gradients at and beside Au and In. In our tests it moved some heavy elements' by next to nothing, and Bi's in Bi₂Se₃ by over half."], "caution": "Some of these results are doubtful; see the notes after them.", "values": {"sites": {"Au1": {"Vzz_1e21_V_per_m2": -3.31, "asymmetry": 0.0, "Vzz_axis": "along c", "isotope": "197Au", "quadrupole_coupling_size_MHz": 43.8, "highest_NQR_line_MHz": 21.9}, "Au2": {"Vzz_1e21_V_per_m2": -4.24, "asymmetry": 0.12, "Vzz_axis": "at right angles to c (towards a neighbouring Au)", "isotope": "197Au", "quadrupole_coupling_size_MHz": 56.1, "highest_NQR_line_MHz": 28.1}, "Au3": {"Vzz_1e21_V_per_m2": -6.57, "asymmetry": 0.74, "Vzz_axis": "at right angles to c", "isotope": "197Au", "quadrupole_coupling_size_MHz": 86.9, "highest_NQR_line_MHz": 47.2}, "Au4": {"Vzz_1e21_V_per_m2": -4.92, "asymmetry": 0.39, "Vzz_axis": "at right angles to c", "isotope": "197Au", "quadrupole_coupling_size_MHz": 65.1, "highest_NQR_line_MHz": 33.4}, "In": {"Vzz_1e21_V_per_m2": -1.15, "asymmetry": 0.33, "isotope": "115In", "quadrupole_coupling_size_MHz": 21.5, "highest_NQR_line_MHz": 3.56}}}, "structure": {"cell": {"a": 10.635, "c": 4.849}, "sites": [["Au", "2c", "1/3", "2/3", 0.25], ["Au", "6h", 0.0239, 0.4347, 0.25], ["Au", "6h", 0.1781, 0.0506, 0.25], ["Au", "6h", 0.4856, 0.2783, 0.25], ["In", "6h", 0.1038, 0.7411, 0.25]], "relaxed_in": "r²SCAN", "starting_structure": "a measured one from the Crystallography Open Database"}, "ground_state": {"method": "r²SCAN", "program": "dft", "energy_above_hull_meV_per_atom": 0, "magnetic_order": "none"}, "notes_on_the_results": {"notes": ["At Au2, a coarser mesh of k-points changes the gradient by 6%.", "At Au3, a coarser mesh of k-points changes the gradient by 6%.", "By Löwdin's projections in the DFT code, Au2's d orbitals hold 9.72 electrons, and dxy + dx²−y² − (dxz + dyz)/2 − dz² is 0.00, with z along the axis of Vzz; Au3's d orbitals hold 9.72 electrons, and dxy + dx²−y² − (dxz + dyz)/2 − dz² is −0.01, with z along the axis of Vzz; Au4's d orbitals hold 9.74 electrons, and dxy + dx²−y² − (dxz + dyz)/2 − dz² is −0.01, with z along the axis of Vzz. These counts move charge from anions to cations, so they compare only between sites with like neighbours, and to about 0.03 electron. A positive imbalance makes Vzz more positive, but uneven p orbitals, which aren't counted, often outweigh it.", "The gradient at Au1, Au2, Au3 and Au4 is less sure than the known error says. Those of linear gold(I) were 11 to 38% too small, and those of square-planar gold(III) up to 1.9 mm/s off, most of all where the measured one is near zero.", "At In, a coarser mesh of k-points may change the gradient by up to a quarter, or by 0.04 × 10²¹ V/m² where it is small."]}, "run_times": {"this_property": ["r²SCAN single point with electric field gradients (26 atoms, 275 k-points): 2.4 min on 4 vCPUs (Intel Xeon).", "r²SCAN single point with electric field gradients on a coarser k-mesh as a check (26 atoms, 144 k-points): 2.3 min on 4 vCPUs (Intel Xeon).", "r²SCAN single point (26 atoms, 250 k-points): 30 s on 16 vCPUs (AMD EPYC).", "Together these used 27 vCPU-minutes."]}}